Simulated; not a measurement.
{"formula": "In2Te3", "space_group": "Imm2", "property": "relaxed structure and ground state", "method": {"name": "AM05", "program": "VASP 6.6.1", "in_general": "The crystal is relaxed with density functional theory in VASP, a plane-wave PAW code, using AM05, a GGA functional, with spin. DFT starts from a learned potential's guess (PET-MAD or PET-OMat) where that lies near the starting structure, and from the starting structure too where the guess goes far. A few collinear magnetic orders are tried wherever a moment survives, and the relaxation keeps the starting symmetry unless such an order lowers it. All this is at 0 K, for perfectly ordered crystals, without zero-point energy, spin–orbit coupling, a Hubbard U or long-range dispersion forces. VASP gives the energies, forces and stresses, and our own optimiser moves the atoms and the cell, with the stress corrected for the finite cutoff.", "caveats": ["Spin–orbit coupling, which is left out, may narrow or close this gap. In our tests on 257 tellurides, pooled over methods from PBE and r²SCAN to hybrids and G₀W₀, it took 0.2 eV off the gap in the median, and up to 0.6.", "The real crystal is zinc blende with a third of its In sites empty, at random or in a large superstructure. This is a small ordered model of it, in Imm2."]}, "values": {"volume_Å3_per_atom": 36.4, "density_g_per_cm3": 5.59, "formation_energy_eV_per_atom": -0.275, "band_gap_eV": 0.15, "least_direct_gap_eV": 0.21, "magnetic_order": "none"}, "structure": {"cell": {"a": 4.395, "b": 13.203, "c": 6.274}, "sites": [["In", "4d", 0, 0.1603, 0], ["Te", "2a", 0, 0, 0.2768], ["Te", "4d", 0, 0.3501, 0.2099]], "relaxed_in": "AM05", "starting_structure": "a calculated one from the Materials Project", "before_relaxation": {"space_group": "Imm2", "cell": {"a": 4.474, "b": 13.414, "c": 6.449}, "sites": [["In", "4d", 0, 0.1613, 0], ["Te", "2a", 0, 0, 0.2669], ["Te", "4d", 0, 0.3476, 0.2166]]}}, "notes_on_the_results": {"notes": ["Relaxed In₂Te₃: space group Imm2, 5 atoms in the primitive cell, 36.40 Å³ per atom, 5.59 g/cm³", "Neighbours: In has 4 Te (1 at 2.74, 1 at 2.83 and 2 at 2.86 Å) [InTe₄ tetrahedron, angles 101 to 113°]. Te1 has 2 In at 2.74 Å (101° apart). Te2 has 3 In (1 at 2.83 and 2 at 2.86 Å).", "Formation energy: −0.275 eV per atom, from tetragonal In (space group I4/mmm) and trigonal Te (space group P3_121).", "Magnetism: no moments survive from a start with parallel spins.", "Band gap (AM05): 0.15 eV, indirect, from the zone-boundary point k = (0, 1, 0) to Γ. The least direct gap is 0.21 eV, at Γ. Spin–orbit coupling, which is left out, may narrow or close this gap. In our tests on 257 tellurides, pooled over methods from PBE and r²SCAN to hybrids and G₀W₀, it took 0.2 eV off the gap in the median, and up to 0.6. Here k is in the reciprocal axes of the conventional cell."]}, "run_times": {"this_calculation": ["The learned potential PET-MAD, first guess at the structure, which DFT may not use (5 atoms): 16 s on 4 vCPUs (AMD EPYC).", "VASP, AM05 single point (5 atoms, 24 k-points, spin-polarised, light settings): 15 s on 16 vCPUs (Intel Xeon).", "The learned potential PET-OMat, finite-difference Hessian to precondition DFT's relaxation, 2 runs (5 atoms): 13 s each on 4 vCPUs (AMD EPYC).", "VASP, AM05 relaxation, 2 runs (5 atoms, 3 steps): 48 s (48 k-points) and 1.8 min (120 k-points) on 16 vCPUs.", "VASP, AM05 single point with band energies (5 atoms, 120 k-points, bands at 125 k-points): 59 s on 16 vCPUs (AMD EPYC).", "Together these used 64 vCPU-minutes."]}}